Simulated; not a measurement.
{"formula": "Fr2CoCl6", "space_group": "Fm-3m", "property": "relaxed structure and formation energy", "method": {"name": "r²SCAN+U+rVV10 (U = 2.3 eV on Co)", "program": "dft", "known_error": "On oxides and halides with a U in our tests, it missed measured formation enthalpies by 0.03 eV per atom and volumes by 2% on average."}, "notes": ["The values with spin–orbit coupling rest on a further run, with no atom moved and the spins started along c. All the others leave it out.", "The hull is built from a list of measured and predicted phases of these elements, in the same method. Most of those were relaxed by a learned potential and then loosely by DFT, which in a few left the potential's cell as it was.", "The energies of the metals with a U, and of O₂, F₂ and Cl₂, each have a shift that is fitted to measured formation enthalpies.", "The formation energy is relative to bcc Fr (a calculated form, as the solid has never been made), Co's fitted energy and Cl₂'s fitted energy.", "Our list of phases has no other structure of this formula, so none was compared.", "Nearly all the compounds of Fr from which the hull is built are copies of like elements' compounds, so a missing competing phase is likelier than usual.", "Francium has no stable isotope, so this crystal is radioactive.", "Its gap is called direct or indirect in the zone of the magnetic cell, which is twice as large as the crystal's primitive cell and folds its bands.", "In our tests on five chlorides and bromides, the gap in r²SCAN with a U was up to 1.5 eV too narrow.", "r²SCAN+U+rVV10 can choose the wrong magnetic order, or give one to a crystal that really has none."], "caution": "Some of these results are doubtful; see the notes after them.", "structure": {"cell": {"a": 10.242}, "sites": [["Fr", "8c", 0.25, 0.25, 0.25], ["Co", "4a", 0, 0, 0], ["Cl", "24e", 0.2213, 0, 0]], "relaxed_in": "r²SCAN+U+rVV10 (U = 2.3 eV on Co)", "before_relaxation": {"source": "a guess, made by putting other elements into another crystal's structure, with its cell estimated from like compounds, by learned potentials and a fit to DFT's volumes", "space_group": "Fm-3m", "cell": {"a": 10.325}, "sites": [["Fr", "8c", 0.25, 0.25, 0.25], ["Co", "4a", 0, 0, 0], ["Cl", "24e", 0.2206, 0, 0]]}}, "values": {"formation_energy_eV_per_atom": -1.35, "energy_above_hull_meV_per_atom": 71, "band_gap_eV": 0.82, "gap_is_direct": false, "least_direct_gap_eV": 0.85, "density_g_per_cm3": 4.44, "volume_Å3_per_atom": 29.85, "magnetic_order": "antiferromagnetic", "kind_of_order_is_decided_in_this_method": false, "net_moment_μB_per_formula_unit": 0.0, "formation_energy_with_spin_orbit_eV_per_atom": -1.35, "band_gap_with_spin_orbit_eV": 0.81, "dimensions_of_bonding": 3, "is_polar": false, "nearest_neighbours_Å": {"Co–Cl": 2.27, "Fr–Cl": 3.63}, "neighbours": {"Fr": "12 Cl at 3.63 Å [FrCl₁₂ cuboctahedron]", "Co": "6 Cl at 2.27 Å [CoCl₆ octahedron]", "Cl": "1 Co at 2.27 Å and 4 Fr at 3.63 Å"}, "lowest_mixture_of_other_formulas": [{"formula": "FrCoCl3", "space_group": "P6_3/mmc", "share_of_atoms": 0.556, "formation_energy_eV_per_atom": -1.59, "structure_is_by_analogy": true}, {"formula": "FrCl3", "space_group": "Pnma", "share_of_atoms": 0.444, "formation_energy_eV_per_atom": -1.21, "structure_is_by_analogy": true}], "energy_above_that_mixture_meV_per_atom": 71}, "notes_on_the_results": {"notes": ["No distortion of lower symmetry was looked for, except any that an order of spins or orbitals brings, so the crystal may be unstable against one.", "The magnetic order is undecided, since the lowest states are too close to rank with confidence.", "The gap depends on the order: in r²SCAN+U+rVV10 and on the same k-points, another state, with a net moment of 1.0 μB per formula unit, has a gap that is 0.20 eV narrower.", "Occupations of the d shells' natural orbitals, out of 1 for each spin, with U = 2.3 eV on Co: Co, majority 1.00 × 3, 0.71 × 2 and minority 1.00 × 2, 0.39 × 2, 0.12.", "The electrons with a U may settle in several states, and this is the lowest that a search found in this cell. The orbitals with a U have less symmetry than the starting structure, and the atoms were free to follow."]}, "run_times": {"relaxation_and_ground_state": ["r²SCAN+U+rVV10 single point, 24 runs: from 19 s (9 atoms, 5×5×5 k-mesh, light settings) to 15 min (18 atoms, 108 k-points, spin-polarised) on 4 vCPUs (Intel Xeon), summing to 72 min.", "r²SCAN+U+rVV10 single point, 13 runs (18 atoms, spin-polarised): from 24 s (16 k-points, light settings) to 7.3 min (196 k-points) on 16 vCPUs (Intel Xeon), summing to 25 min.", "r²SCAN+U+rVV10 relaxation, 11 runs (spin-polarised): from 65 s (9 atoms, 4×4×4 k-mesh, 5 steps) to 8.5 min (18 atoms, 196 k-points, 2 steps) on 16 vCPUs (Intel Xeon), summing to 44 min.", "r²SCAN+U+rVV10 relaxation, 3 runs: from 2.8 min (9 atoms, 5×5×5 k-mesh, 2 steps) to 11 min (18 atoms, 32 k-points, spin-polarised, 2 steps) on 4 vCPUs (Intel Xeon), summing to 17 min.", "r²SCAN+U+rVV10 relaxation, with its SCF unconverged, 2 runs (18 atoms, 32 k-points, spin-polarised, 1 step): 9.7 to 18 min each on 4 vCPUs (Intel Xeon).", "r²SCAN+U+rVV10 search for the lowest filling of the orbitals (18 atoms, 4 k-points, spin-polarised, light settings): 8.1 min on 4 vCPUs (Intel Xeon).", "r²SCAN+U+rVV10 single point with band energies, 3 runs (18 atoms, spin-polarised): from 76 s (25 k-points, bands at 9 k-points) to 2.6 min (196 k-points, bands at 36 k-points) on 16 vCPUs (Intel Xeon), summing to 5.5 min.", "r²SCAN+U+rVV10+SOC single point with band energies (18 atoms, 25 k-points, bands at 9 k-points): 14 min on 16 vCPUs (Intel Xeon).", "Together these used 32 vCPU-hours."]}}